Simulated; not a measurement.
{"formula": "GeP3", "space_group": "R-3m", "property": "Seebeck coefficient against doping and temperature", "of": {"carriers": "electrons"}, "method": {"name": "Boltzmann equation at a constant relaxation time, on r²SCAN's bands with spin–orbit coupling", "program": "The DFT code and BoltzTraP2 26.3.1", "known_error": "In our tests on six undoped semimetals at 300 K, it had the wrong sign in four, and missed the measured coefficients by 9 to 177 μV/K. In later tests with the DFT code on ScAs and WSi₂, whose bands overlap by over 1 eV, it had the right signs, and missed their small coefficients by up to 7 μV/K. Our only test on a doped crystal whose bands overlap by over 0.1 eV in r²SCAN was Cu₃SbSe₄, which is really a semiconductor, and there it missed measured coefficients by up to 340 μV/K."}, "notes": ["Each mass is that of one parabolic band with as many electrons and the same conductivity or Seebeck coefficient. Those are of the electrons alone, and count the undoped crystal's own among them. The Seebeck mass is null where no such band was found.", "The values without an axis are for grains of all orientations side by side.", "While one sign of carrier conducts, the coefficient depends on how the relaxation time changes with energy, and not on its length. The second set of values has scattering in proportion to the density of states, which in doped crystals missed measurements by more, nearly always falling short, and sometimes had the wrong sign. Among undoped semimetals it had the measured sign in CoSi, NbP, NbAs, TaAs and ScAs, but on r²SCAN's bands not in Fe₂VAl.", "Doping only moves the Fermi level in the static crystal's bands, which is crude at 10²¹ per cm³. Phonon drag and polarons are left out, and whether the crystal can be so doped or so heated isn't calculated."], "caution": "Some of these results are doubtful; see the notes after them.", "structure": {"cell": {"a": 7.065, "c": 10.093}, "sites": [["Ge", "6c", 0, 0, 0.2362], ["P", "18h", 0.1589, 0.8411, 0.5526]], "relaxed_in": "r²SCAN", "starting_structure": "a measured one from the Crystallography Open Database"}, "values": {"net_doping_per_cm3": [1e+18, 1e+19, 1e+20, 1e+21], "seebeck_coefficient_microvolt_per_K": {"300 K": [3, 3, 3, 4], "600 K": [6, 6, 6, 7], "900 K": [9, 9, 9, 11]}, "seebeck_coefficient_with_scattering_by_density_of_states_microvolt_per_K": {"300 K": [6, 6, 6, 7], "600 K": [11, 11, 11, 13], "900 K": [14, 14, 14, 15]}, "seebeck_coefficient_by_axis_microvolt_per_K": {"a": {"300 K": [4, 4, 4, 5], "600 K": [8, 8, 8, 9], "900 K": [12, 12, 12, 13]}, "c": {"300 K": [2, 2, 2, 3], "600 K": [4, 4, 4, 5], "900 K": [6, 6, 6, 8]}}, "conductivity_over_relaxation_time_1e18_per_ohm_m_s": {"300 K": [380, 380, 380, 370], "600 K": [380, 380, 380, 370], "900 K": [380, 380, 380, 370]}, "conductivity_over_relaxation_time_by_axis_1e18_per_ohm_m_s": {"a": {"300 K": [300, 300, 300, 290], "600 K": [300, 300, 300, 290], "900 K": [300, 300, 300, 290]}, "c": {"300 K": [540, 540, 540, 530], "600 K": [540, 540, 540, 530], "900 K": [540, 540, 540, 520]}}, "undoped_seebeck_coefficient_microvolt_per_K": {"300 K": 3, "600 K": 6, "900 K": 9}, "undoped_seebeck_coefficient_with_scattering_by_density_of_states_microvolt_per_K": {"300 K": 6, "600 K": 11, "900 K": 14}, "undoped_seebeck_coefficient_by_axis_microvolt_per_K": {"a": {"300 K": 4, "600 K": 8, "900 K": 12}, "c": {"300 K": 2, "600 K": 4, "900 K": 6}}, "undoped_conductivity_over_relaxation_time_1e18_per_ohm_m_s": {"300 K": 380, "600 K": 380, "900 K": 380}, "undoped_conductivity_over_relaxation_time_by_axis_1e18_per_ohm_m_s": {"a": {"300 K": 300, "600 K": 300, "900 K": 300}, "c": {"300 K": 540, "600 K": 540, "900 K": 540}}, "undoped_carriers_of_each_sign_per_cm3": {"300 K": 3.4e+21, "600 K": 3.4e+21, "900 K": 3.4e+21}, "fermi_level_above_the_conduction_band_bottom_eV": {"300 K": [1.73, 1.73, 1.74, 1.82], "600 K": [1.73, 1.73, 1.74, 1.82], "900 K": [1.73, 1.73, 1.74, 1.82]}, "conductivity_mass_in_electron_masses": {"300 K": [0.43, 0.43, 0.43, 0.46], "600 K": [0.43, 0.43, 0.44, 0.46], "900 K": [0.44, 0.44, 0.44, 0.46]}, "seebeck_mass_in_electron_masses": {"300 K": [null, null, null, null], "600 K": [0.28, 0.28, 0.28, 0.28], "900 K": [0.27, 0.27, 0.27, 0.27]}, "overlap_of_these_bands_eV": 2.7}, "ground_state": {"method": "r²SCAN", "program": "dft", "energy_above_hull_meV_per_atom": 40, "magnetic_order": "none"}, "notes_on_the_results": {"notes": ["The undoped crystal's own electrons and holes change the coefficient by 10 μV/K or more up to 10²¹ per cm³ at 300 K, up to 10²¹ at 600 K and up to 10²¹ at 900 K, and the second set's often at heavier doping and lower temperature too. Those values, of which some even have their sign reversed, hang on the overlap, and on giving electrons and holes the same relaxation time. r²SCAN can close a real gap. HSE06 gives these bands no gap.", "The bands have an overlap of 2.70 eV, against an overlap of 2.61 eV without spin–orbit coupling. A narrow gap or an overlap can change much with the method, and these results with it.", "Within 0.3 eV of their bottom, the conduction bands have minima at Γ (one valley).", "BoltzTraP2 interpolated the bands from 831 k-points that symmetry leaves distinct, and misses further points in and around the overlap by about 8 meV.", "If the real crystal has a gap, even HSE06 may leave it too narrow or closed, since the structure was relaxed without one, which can move the bonds that set it.", "The undoped values hang on the overlap, and the coefficient above all on the assumption that electrons and holes have the same relaxation time.", "No doping that was calculated gives the coefficient the carriers' own sign, so they have no power factor."]}, "run_times": {"this_property": ["r²SCAN+SOC single point with band energies, 4 runs (8 atoms, 400 k-points): from 12 s (bands at 44 k-points) to 34 s (bands at 276 k-points) on 16 vCPUs (AMD EPYC), summing to 1.7 min.", "BoltzTraP2, band interpolation and Boltzmann transport (8 atoms, 16 bands, 831 irreducible k-points): 50 s on 4 vCPUs (AMD EPYC).", "BoltzTraP2, band interpolation and search for valleys (8 atoms, 16 bands, 831 irreducible k-points): 36 s on 4 vCPUs (AMD EPYC).", "Together these used 33 vCPU-minutes."]}}